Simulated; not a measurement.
{"formula": "BiCuP2Se6", "space_group": "P-31c", "property": "band gap under pressure", "method": {"name": "r²SCAN+rVV10, from cells of slightly less and more volume with the shape and atoms relaxed, at 0 K", "program": "dft", "known_error": "In our tests of r²SCAN on nine mostly stiff crystals without moments, the gap's dE/d ln V was on average 1.0 eV from the measured one and its dE/dP 7 meV per GPa, though a soft crystal's error per GPa can be many times that."}, "notes": ["Its molecules, chains or layers are only weakly bound to one another, so the modulus, and any slope per GPa, is rough.", "The remaining notes are on the crystal's structure and ground state.", "The ground state's band edges weren't searched for again with spin–orbit coupling, so its gap with that may be too wide. The ground state's two gaps alone don't show whether spin–orbit coupling has inverted the bands.", "r²SCAN+rVV10 puts Cu's and Ag's filled d levels too high, so such a compound's gap is typically 0.6 to 1.1 eV too narrow, and can close.", "With spin–orbit coupling a gap in r²SCAN+rVV10 is usually too narrow, unless the bands are inverted, so it needn't be nearer the real one than the gap without."], "caution": "Some of these results are doubtful; see the notes after them.", "values": {"gap_slope_with_pressure_meV_per_GPa": -16.3, "gap_slope_with_log_volume_eV": 0.4, "least_direct_gap_slope_with_log_volume_eV": 0.66, "hydrostatic_bulk_modulus_GPa": 24.5}, "structure": {"cell": {"a": 6.539, "c": 13.308}, "sites": [["Bi", "2c", "1/3", "2/3", 0.25], ["Cu", "2a", 0, 0, 0.25], ["P", "4f", "1/3", "2/3", 0.6649], ["Se", "12i", 0.0299, 0.3261, 0.6203]], "relaxed_in": "r²SCAN+rVV10", "starting_structure": "a calculated one from the Materials Project"}, "ground_state": {"method": "r²SCAN+rVV10", "program": "dft", "energy_above_hull_meV_per_atom": 18, "band_gap_eV": 0.95, "band_gap_with_spin_orbit_eV": 0.71, "magnetic_order": "none"}, "notes_on_the_results": {"notes": ["With 2% less and more volume (steps of 0.02 in ln V), and the shape and atoms relaxed, the pressure changes by +0.54 and −0.44 GPa, which is a bulk modulus of 24.5 GPa. Each 1% of volume changes a by 0.13% and c by 0.73%.", "The r²SCAN+rVV10 gap changes by −8 meV when squeezed and by +8 meV when stretched, so dE/d ln V is 0.40 eV and dE/dP is −16.3 meV per GPa.", "The least direct gap changes by −14 meV when squeezed and by +13 meV when stretched, so its dE/d ln V is 0.66 eV and its dE/dP is −26.9 meV per GPa.", "Its elastic constants didn't settle whether the structure is mechanically stable, and these results are for it with its symmetry kept.", "A slope of under 1 eV in the volume is within the method's error, so even its sign is unsure.", "Spin–orbit coupling may invert the bands, and these values, which leave it out, could then be far off.", "The remaining notes are on the crystal's structure and ground state.", "Another structure of this formula, a measured one (COD 4327329) in space group R-3, lies 12 meV per atom below the crystal."]}, "run_times": {"this_property": ["r²SCAN+rVV10 relaxation in a fixed cell, 5 runs (20 atoms, 108 k-points): from 11 s (1 step) to 35 s (5 steps) on 16 vCPUs (AMD EPYC), summing to 1.9 min.", "r²SCAN+rVV10 single point with band energies, 3 runs (20 atoms, 75 k-points, bands at 20 k-points): 9 to 25 s each on 16 vCPUs, summing to 47 s.", "Together these used 43 vCPU-minutes."]}}